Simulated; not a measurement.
{"series": "Core levels after adsorption of trimethylsilyl compounds, Me3SiX, on bare monoclinic HfO₂(001)", "what_changes": "the group X", "about": "These values are gathered from the members' own records, and the series may have further members that aren't given here. A pair of members is compared in the methods that have both. The methods disagree on it if two put it in opposite orders, each by more than any stated margin, and it's otherwise too close to tell if one is within that margin. Signs are counted likewise. A percentage is null where the mean size is within the margin. Agreement between methods doesn't show that they're right.", "quantities": [{"quantity": "Si 2p3/2 binding energy from the clean face's vacuum level, in eV", "methods_and_checks": ["Plane-wave PAW DFT in VASP 6.6.1, as the difference of total energies with and without a core hole, corrected on a surface for the hole's periodic images. Each functional takes the same structure, which r²SCAN+rVV10 in our DFT code relaxed, mostly from a learned potential's proposal. Each element's binding energies are tied to one measured line, so the functionals' agreement on their size shows little, and it's their changes between members that test them. The runs have a frozen core, and on our test molecules r²SCAN's 2p shifts of Al, Si, P and S were on average 6 to 7% larger than all-electron PySCF's, by up to 0.6 eV, and some metals' were off by as large a share or more. A small shift whose initial- and final-state parts nearly cancel can be off by a larger one. A member with unlike atoms of an element gives the sort that its note names. Unless the quantity names an element, that atom can be of another element from one member to the next, as the one that binds comes first. Outside metals each face has its own zero, its vacuum level, so a change of binding energy between faces includes that of their potentials, and spectra wouldn't show it as it stands. Members can differ in their site and coverage, and their own records have the known errors."], "members": [{"member": "SiHMe3", "note": "2p3/2 of Si in SiHMe3, bonded to H and 3 C, and to Hf of the surface; its sort is unchecked against measurements", "r²SCAN": 106.37, "HSE06": 106.43, "PBEsol": 106.31}, {"member": "SiMe4", "note": "2p3/2 of Si in SiMe4, bonded to 4 C; its sort is unchecked against measurements", "r²SCAN": 105.73, "HSE06": 105.76, "PBEsol": 105.71}, {"member": "SiMe3Cl", "note": "2p3/2 of Si in SiMe3Cl, bonded to 3 C and Cl; its sort is unchecked against measurements", "r²SCAN": 107.5, "HSE06": 107.58, "PBEsol": 107.42}, {"member": "SiMe3(NMe2)", "note": "2p3/2 of Si in SiMe3(NMe2), bonded to N and 3 C; its own record has a doubt; its sort is unchecked against measurements", "r²SCAN": 106.53, "HSE06": 106.58, "PBEsol": 106.46}, {"member": "SiMe3(NHSiMe3)", "note": "2p3/2 of Si in SiMe3(NHSiMe3), bonded to N and 3 C; the mean of 1 at 105.83 and 1 at 106.27 in r²SCAN; its sort is unchecked against measurements", "r²SCAN": 106.05, "HSE06": 106.07, "PBEsol": 106.0}], "agreement": {"margin": 0.1, "all methods": {"on_each_member's_sign": {"agree": 5, "disagree": 0}, "on_each_pair's_order": {"agree": 10, "disagree": 0}}, "HSE06 against r²SCAN": {"on_each_member's_sign": {"agree": 5, "disagree": 0}, "on_each_pair's_order": {"agree": 10, "disagree": 0}, "mean_difference": 0.048, "mean_absolute_difference_as_percent_of_the_mean_size": 0.0, "mean_absolute_difference_in_changes_between_members_as_percent_of_their_mean_size": 3.7}, "PBEsol against r²SCAN": {"on_each_member's_sign": {"agree": 5, "disagree": 0}, "on_each_pair's_order": {"agree": 10, "disagree": 0}, "mean_difference": -0.056, "mean_absolute_difference_as_percent_of_the_mean_size": 0.1, "mean_absolute_difference_in_changes_between_members_as_percent_of_their_mean_size": 3.5}}}, {"quantity": "shift of the named atom's line from the free molecule's, in eV", "methods_and_checks": ["Plane-wave PAW DFT in VASP 6.6.1, as the difference of total energies with and without a core hole, corrected on a surface for the hole's periodic images. Each functional takes the same structure, which r²SCAN+rVV10 in our DFT code relaxed, mostly from a learned potential's proposal. Each element's binding energies are tied to one measured line, so the functionals' agreement on their size shows little, and it's their changes between members that test them. The runs have a frozen core, and on our test molecules r²SCAN's 2p shifts of Al, Si, P and S were on average 6 to 7% larger than all-electron PySCF's, by up to 0.6 eV, and some metals' were off by as large a share or more. A small shift whose initial- and final-state parts nearly cancel can be off by a larger one. A member with unlike atoms of an element gives the sort that its note names. Unless the quantity names an element, that atom can be of another element from one member to the next, as the one that binds comes first. Outside metals each face has its own zero, its vacuum level, so a change of binding energy between faces includes that of their potentials, and spectra wouldn't show it as it stands. Members can differ in their site and coverage, and their own records have the known errors."], "members": [{"member": "SiHMe3", "note": "2p3/2 of Si in SiHMe3, bonded to H and 3 C, and to Hf of the surface; counted from free SiHMe3's Si bonded to H and 3 C; its sort is unchecked against measurements", "r²SCAN": 0.4, "HSE06": 0.44, "PBEsol": 0.31}, {"member": "SiMe4", "note": "2p3/2 of Si in SiMe4, bonded to 4 C; counted from free SiMe4's Si bonded to 4 C; its sort is unchecked against measurements", "r²SCAN": 0.03, "HSE06": 0.04, "PBEsol": -0.02}, {"member": "SiMe3Cl", "note": "2p3/2 of Si in SiMe3Cl, bonded to 3 C and Cl; counted from free SiMe3Cl's Si bonded to 3 C and Cl; its sort is unchecked against measurements", "r²SCAN": 0.59, "HSE06": 0.63, "PBEsol": 0.52}, {"member": "SiMe3(NMe2)", "note": "2p3/2 of Si in SiMe3(NMe2), bonded to N and 3 C; counted from free SiMe3(NMe2)'s Si bonded to N and 3 C; its own record has a doubt; its sort is unchecked against measurements", "r²SCAN": 0.68, "HSE06": 0.71, "PBEsol": 0.6}, {"member": "SiMe3(NHSiMe3)", "note": "2p3/2 of Si in SiMe3(NHSiMe3), bonded to N and 3 C; the mean of 1 at -0.07 and 1 at 0.38 in r²SCAN; counted from free SiMe3(NHSiMe3)'s Si bonded to N and 3 C; its sort is unchecked against measurements", "r²SCAN": 0.16, "HSE06": 0.16, "PBEsol": 0.12}], "agreement": {"margin": 0.1, "all methods": {"on_each_member's_sign": {"agree": 4, "disagree": 0, "too_close_to_tell": 1}, "on_each_pair's_order": {"agree": 9, "disagree": 0, "too_close_to_tell": 1}}, "HSE06 against r²SCAN": {"on_each_member's_sign": {"agree": 4, "disagree": 0, "too_close_to_tell": 1}, "on_each_pair's_order": {"agree": 9, "disagree": 0, "too_close_to_tell": 1}, "mean_difference": 0.024, "mean_absolute_difference_as_percent_of_the_mean_size": 6.5, "mean_absolute_difference_in_changes_between_members_as_percent_of_their_mean_size": 6.4}, "PBEsol against r²SCAN": {"on_each_member's_sign": {"agree": 4, "disagree": 0, "too_close_to_tell": 1}, "on_each_pair's_order": {"agree": 9, "disagree": 0, "too_close_to_tell": 1}, "mean_difference": -0.066, "mean_absolute_difference_as_percent_of_the_mean_size": 17.7, "mean_absolute_difference_in_changes_between_members_as_percent_of_their_mean_size": 7.5}}}, {"quantity": "C 1s binding energy from the clean face's vacuum level, in eV", "methods_and_checks": ["Plane-wave PAW DFT in VASP 6.6.1, as the difference of total energies with and without a core hole, corrected on a surface for the hole's periodic images. Each functional takes the same structure, which r²SCAN+rVV10 in our DFT code relaxed, mostly from a learned potential's proposal. Each element's binding energies are tied to one measured line, so the functionals' agreement on their size shows little, and it's their changes between members that test them. The runs have a frozen core, and on our test molecules r²SCAN's 2p shifts of Al, Si, P and S were on average 6 to 7% larger than all-electron PySCF's, by up to 0.6 eV, and some metals' were off by as large a share or more. A small shift whose initial- and final-state parts nearly cancel can be off by a larger one. A member with unlike atoms of an element gives the sort that its note names. Unless the quantity names an element, that atom can be of another element from one member to the next, as the one that binds comes first. Outside metals each face has its own zero, its vacuum level, so a change of binding energy between faces includes that of their potentials, and spectra wouldn't show it as it stands. Members can differ in their site and coverage, and their own records have the known errors."], "members": [{"member": "SiHMe3", "note": "1s of C in SiHMe3, bonded to 3 H and Si; its sort is unchecked against measurements", "r²SCAN": 289.92, "HSE06": 289.96, "PBEsol": 289.92}, {"member": "SiMe4", "note": "1s of C in SiMe4, bonded to 3 H and Si, and to Hf of the surface; its sort is unchecked against measurements", "r²SCAN": 289.59, "HSE06": 289.63, "PBEsol": 289.59}, {"member": "SiMe3Cl", "note": "1s of C in SiMe3Cl, bonded to 3 H and Si; its sort is unchecked against measurements", "r²SCAN": 290.37, "HSE06": 290.41, "PBEsol": 290.38}, {"member": "SiMe3(NMe2)", "note": "1s of C in SiMe3(NMe2), bonded to 3 H and Si; its own record has a doubt; its sort is unchecked against measurements", "r²SCAN": 289.68, "HSE06": 289.73, "PBEsol": 289.67}, {"member": "SiMe3(NHSiMe3)", "note": "1s of C in SiMe3(NHSiMe3), bonded to 3 H and Si, and to Hf of the surface; its sort is unchecked against measurements", "r²SCAN": 290.54, "HSE06": 290.6, "PBEsol": 290.51}], "agreement": {"margin": 0.1, "all methods": {"on_each_member's_sign": {"agree": 5, "disagree": 0}, "on_each_pair's_order": {"agree": 9, "disagree": 0, "too_close_to_tell": 1}}, "HSE06 against r²SCAN": {"on_each_member's_sign": {"agree": 5, "disagree": 0}, "on_each_pair's_order": {"agree": 9, "disagree": 0, "too_close_to_tell": 1}, "mean_difference": 0.046, "mean_absolute_difference_as_percent_of_the_mean_size": 0.0, "mean_absolute_difference_in_changes_between_members_as_percent_of_their_mean_size": 1.9}, "PBEsol against r²SCAN": {"on_each_member's_sign": {"agree": 5, "disagree": 0}, "on_each_pair's_order": {"agree": 9, "disagree": 0, "too_close_to_tell": 1}, "mean_difference": -0.006, "mean_absolute_difference_as_percent_of_the_mean_size": 0.0, "mean_absolute_difference_in_changes_between_members_as_percent_of_their_mean_size": 3.5}}}, {"quantity": "shift from the substrate's own line, of a surface atom that the species has changed, in eV", "methods_and_checks": ["Plane-wave PAW DFT in VASP 6.6.1, as the difference of total energies with and without a core hole, corrected on a surface for the hole's periodic images. Each functional takes the same structure, which r²SCAN+rVV10 in our DFT code relaxed, mostly from a learned potential's proposal. Each element's binding energies are tied to one measured line, so the functionals' agreement on their size shows little, and it's their changes between members that test them. The runs have a frozen core, and on our test molecules r²SCAN's 2p shifts of Al, Si, P and S were on average 6 to 7% larger than all-electron PySCF's, by up to 0.6 eV, and some metals' were off by as large a share or more. A small shift whose initial- and final-state parts nearly cancel can be off by a larger one. A member with unlike atoms of an element gives the sort that its note names. Unless the quantity names an element, that atom can be of another element from one member to the next, as the one that binds comes first. Outside metals each face has its own zero, its vacuum level, so a change of binding energy between faces includes that of their potentials, and spectra wouldn't show it as it stands. Members can differ in their site and coverage, and their own records have the known errors."], "members": [{"member": "SiHMe3", "note": "4f7/2 of surface Hf bonded to 5 O and H, and to Si of the species; its sort is unchecked against measurements", "r²SCAN": 0.0, "HSE06": 0.02, "PBEsol": 0.0}, {"member": "SiMe4", "note": "4f7/2 of surface Hf bonded to 5 O, and to C of the species; its sort is unchecked against measurements", "r²SCAN": 0.12, "HSE06": 0.14, "PBEsol": 0.1}, {"member": "SiMe3Cl", "note": "4f7/2 of surface Hf bonded to 4 O, and to Cl of the species; its sort is unchecked against measurements", "r²SCAN": 0.26, "HSE06": 0.28, "PBEsol": 0.26}, {"member": "SiMe3(NMe2)", "note": "4f7/2 of surface Hf bonded to 4 O, and to N of the species; its own record has a doubt; its sort is unchecked against measurements", "r²SCAN": 0.03, "HSE06": 0.06, "PBEsol": 0.04}, {"member": "SiMe3(NHSiMe3)", "note": "4f7/2 of surface Hf bonded to 4 O, and to C of the species; its sort is unchecked against measurements", "r²SCAN": 0.24, "HSE06": 0.27, "PBEsol": 0.24}], "agreement": {"margin": 0.1, "all methods": {"on_each_member's_sign": {"agree": 2, "disagree": 0, "too_close_to_tell": 3}, "on_each_pair's_order": {"agree": 6, "disagree": 0, "too_close_to_tell": 4}}, "HSE06 against r²SCAN": {"on_each_member's_sign": {"agree": 3, "disagree": 0, "too_close_to_tell": 2}, "on_each_pair's_order": {"agree": 7, "disagree": 0, "too_close_to_tell": 3}, "mean_difference": 0.024, "mean_absolute_difference_as_percent_of_the_mean_size": 18.5, "mean_absolute_difference_in_changes_between_members_as_percent_of_their_mean_size": 4.1}, "PBEsol against r²SCAN": {"on_each_member's_sign": {"agree": 2, "disagree": 0, "too_close_to_tell": 3}, "on_each_pair's_order": {"agree": 6, "disagree": 0, "too_close_to_tell": 4}, "mean_difference": -0.002, "mean_absolute_difference_as_percent_of_the_mean_size": 4.6, "mean_absolute_difference_in_changes_between_members_as_percent_of_their_mean_size": 8.2}}}, {"quantity": "N 1s binding energy from the clean face's vacuum level, in eV", "methods_and_checks": ["Plane-wave PAW DFT in VASP 6.6.1, as the difference of total energies with and without a core hole, corrected on a surface for the hole's periodic images. Each functional takes the same structure, which r²SCAN+rVV10 in our DFT code relaxed, mostly from a learned potential's proposal. Each element's binding energies are tied to one measured line, so the functionals' agreement on their size shows little, and it's their changes between members that test them. The runs have a frozen core, and on our test molecules r²SCAN's 2p shifts of Al, Si, P and S were on average 6 to 7% larger than all-electron PySCF's, by up to 0.6 eV, and some metals' were off by as large a share or more. A small shift whose initial- and final-state parts nearly cancel can be off by a larger one. A member with unlike atoms of an element gives the sort that its note names. Unless the quantity names an element, that atom can be of another element from one member to the next, as the one that binds comes first. Outside metals each face has its own zero, its vacuum level, so a change of binding energy between faces includes that of their potentials, and spectra wouldn't show it as it stands. Members can differ in their site and coverage, and their own records have the known errors."], "members": [{"member": "SiMe3(NMe2)", "note": "1s of N in SiMe3(NMe2), bonded to 2 C and Si, and to Hf of the surface; its own record has a doubt; its sort is unchecked against measurements", "r²SCAN": 405.02, "HSE06": 405.13, "PBEsol": 405.11}, {"member": "SiMe3(NHSiMe3)", "note": "1s of N in SiMe3(NHSiMe3), bonded to H and 2 Si; its sort is unchecked against measurements", "r²SCAN": 402.85, "HSE06": 402.87, "PBEsol": 402.91}], "agreement": {"margin": 0.1, "all methods": {"on_each_member's_sign": {"agree": 2, "disagree": 0}, "on_each_pair's_order": {"agree": 1, "disagree": 0}}, "HSE06 against r²SCAN": {"on_each_member's_sign": {"agree": 2, "disagree": 0}, "on_each_pair's_order": {"agree": 1, "disagree": 0}, "mean_difference": 0.065, "mean_absolute_difference_as_percent_of_the_mean_size": 0.0, "mean_absolute_difference_in_changes_between_members_as_percent_of_their_mean_size": 4.1}, "PBEsol against r²SCAN": {"on_each_member's_sign": {"agree": 2, "disagree": 0}, "on_each_pair's_order": {"agree": 1, "disagree": 0}, "mean_difference": 0.075, "mean_absolute_difference_as_percent_of_the_mean_size": 0.0, "mean_absolute_difference_in_changes_between_members_as_percent_of_their_mean_size": 1.4}}}]}